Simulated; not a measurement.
{"formula": "LaAsP4", "space_group": "P2_1/m", "property": "dielectric response", "method": {"name": "r²SCAN perturbation theory, at 0 K", "program": "dft", "known_error": "In our tests against measurements, in r²SCAN, electronic permittivities of main-group and closed-shell compounds were typically 4% too high (65 crystals), and static ones under 20 were 4% off (85, mostly measured at room temperature)."}, "notes": ["The indices and the reflectance, at normal incidence, hold well below the gap and above the vibrations, and the polarisability is by Clausius and Mossotti's relation. A single permittivity is a mean over directions, and the single index and the reflectance follow from the mean electronic permittivity. The principal indices are listed lowest first, and the birefringence is their spread.", "Tensors have x along a and y in the plane of a and b, and a Born tensor is that of the atom at its site's listed position, with a row for each direction of the field. An element's sites are numbered in the structure's order.", "The listed frequencies are harmonic, at Γ and transverse, with each degenerate set given once. Stability away from Γ wasn't calculated."], "caution": "Some of these results are doubtful; see the notes after them.", "structure": {"cell": {"a": 5.132, "b": 9.862, "c": 5.597, "beta": 102.21}, "sites": [["La", "2e", 0.0085, 0.25, 0.1488], ["As", "2e", 0.7101, 0.25, 0.5921], ["P", "4f", 0.2975, 0.0265, 0.8989], ["P", "4f", 0.3803, 0.0841, 0.5507]], "relaxed_in": "r²SCAN", "starting_structure": "a calculated one, made by putting other elements into a structure from the Materials Project or the Crystallography Open Database and relaxing it with the learned potential PET-OMat"}, "values": {"static_permittivity": 14.1, "electronic_permittivity": 11.3, "ionic_permittivity": 2.79, "refractive_index": 3.37, "principal_refractive_indices": [3.222, 3.373, 3.495], "birefringence": 0.272, "reflectance_below_the_gap": 0.294, "electronic_polarisability_Å3_per_formula_unit": 25.6, "static_permittivity_tensor": [[15.3, 0, -0.5], [0, 13.6, 0], [-0.5, 0, 13.5]], "electronic_permittivity_tensor": [[10.9, 0, -0.8], [0, 11.4, 0], [-0.8, 0, 11.7]], "born_charges_e": [{"site": "La", "mean": 3.22, "tensor": [[3.73, 0, 0.14], [0, 3.03, 0], [0.33, 0, 2.91]]}, {"site": "As", "mean": -1.11, "tensor": [[-1.28, 0, -0.03], [0, -0.83, 0], [0.53, 0, -1.22]]}, {"site": "P1", "mean": -1.34, "tensor": [[-1.13, -0.24, 0.76], [-0.21, -1.62, -0.27], [0.46, -0.11, -1.27]]}, {"site": "P2", "mean": 0.28, "tensor": [[-0.1, 0.58, -0.81], [0.63, 0.52, 0.19], [-0.89, 0.02, 0.42]]}], "infrared_active_frequencies_cm-1": [87, 101, 104, 123, 139, 155, 171, 206, 210, 216, 239, 323, 337, 458, 459], "permittivity_that_each_adds": [0.03, 0.55, 0.01, 0.8, 0.03, 0.34, 0.06, 0.0, 0.58, 0.0, 0.16, 0.07, 0.0, 0.15, 0.0], "other_optical_frequencies_cm-1": [73, 79, 97, 123, 144, 159, 229, 240, 279, 283, 332, 361, 427, 437, 449, 456, 471, 485], "highest_polar_longitudinal_frequency_cm-1": 466}, "ground_state": {"method": "r²SCAN", "program": "dft", "energy_above_hull_meV_per_atom": 4, "magnetic_order": "none"}, "notes_on_the_results": {"notes": ["The k-mesh may be coarse for the vibrations. It wasn't refined further, since a small error in their forces would change the static permittivity by under 4%.", "The least direct gap is only 1.00 eV in r²SCAN, whose gaps are usually too narrow, so the electronic permittivity and the figures that grow with it may be too large. In our tests r²SCAN's ε∞ was 7% above measurement in GaAs, but 29% in Cu₂O, whose band edge has d states.", "Of the 2.79 that the ions add to the mean permittivity, 0.80 comes from the vibration at 123 cm⁻¹ (kinetic energy 48% P, 35% La and 17% As), 0.58 from that at 210 cm⁻¹ (76% P and 21% La) and 0.55 from that at 101 cm⁻¹ (43% As, 34% P and 23% La). The polar vibrations' mean frequency, weighted by what each adds and taken over inverse squares, is 139 cm⁻¹.", "The lowest optical vibration's kinetic energy is 84% La and 10% As, and the highest one's 99% P.", "With so narrow a gap the electronic permittivity can be far off.", "The structure's symmetry forbids piezoelectricity.", "The remaining notes are on the crystal's structure and ground state.", "In r²SCAN, a gap as narrow as this crystal's is often half the real one, or less."]}, "run_times": {"this_property": ["r²SCAN DFPT Γ-point phonons, permittivity and Born charges with their ground state (12 atoms, 84 k-points, further k-points of its own for the field's response): 92 s on 16 vCPUs (AMD EPYC)."]}}